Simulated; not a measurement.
{"title": "Electromigration barriers: the Co adatom on CoSi2(311)", "crystal": {"formula": "CoSi2", "structure": "fluorite", "space group": "Fm-3m (225)", "r²SCAN conventional cell's edges in Å, and its angles": [5.316, 5.316, 5.316, 90.0, 90.0, 90.0]}, "face": "An ideal cut, bare and relaxed, with no search for a reconstruction or segregation. It has Si outermost. Of this plane's 3 ideal cuts it's the lowest in r²SCAN, at the exact composition. Those cuts are all between whole layers. A face with only part of its top layer wasn't among them, and can be lower.", "method": "Plane-wave PAW DFT, in a periodic slab of 85 atoms, 8.6 Å thick, with its lowest layers held, about 15 Å of vacuum and a dipole correction, at the perfect crystal's lattice at 0 K, with no spin–orbit coupling or zero-point energy. The learned potential PET-MAD proposed the starting structures, and gives none of the values. Structures and vibrations are r²SCAN's, with collinear spin in a defect's cell, started on its Co, with 0.25 eV of Gaussian smearing and k-points about 0.25 Å⁻¹ apart. Energies are single points on an interpolated mesh that is twice as fine, extrapolated from 0.15 eV of smearing to none, each with a search for lower electronic and magnetic states at 0.28 Å⁻¹. PBEsol and RPBE take those structures, scaled to their own volumes of the crystal. The smooth cutoff's middle is 510 eV in r²SCAN and 390 eV in the others. The vibrations of form 3 and the saddle of hop 8 were run separately, in 42 minutes on an H100, and aren't among its listed runs.", "lab_check": "This method missed its lab check. The main method differed from 11 measured barriers of a metal's own adatom, on faces of Al, Cu, Ir, Rh and W, by 22% on average (9 too high), and gave no value for 1 more. Our limit for passing is 20%. Vacancies, formation energies and compounds' faces are unchecked.", "our_tests": "In r²SCAN, on pure metals, larger slabs moved 47 defects' easiest barriers on average by 5% of their mean size (0.29 eV at most, and 8 by over 10%), their formation energies by 10% (0.22 eV, and 22), and 39 activation energies by 4% (0.28 eV, and 7). Denser k-points moved barriers and activation energies by under 1% on average, and δD's prefactor by up to twofold. Compounds' faces weren't tested so. A search can miss a lower form or route. ", "about": "As this defect travels it carries 1 Co atom with it. A migration barrier is the highest saddle of the lowest route found on which the defect advances without end, over the lowest form that has the same atoms, which needn't lie on that route. How much it carries depends on its number too, so the activation energy adds its formation energy, with atoms taken from or given to the bulk. That is an effective energy at 300 °C, with the chemical potentials that the bulk's single defects set at the exact composition. δD is its number per area in equilibrium, with its vibrations' entropy, times its diffusion coefficient and an atom's volume, on a terrace with no steps or thermal expansion. Neither δD nor the activation energy is given where it forms for under 0.15 eV in this slab, since a face with so cheap a defect wouldn't stay as it was cut. Rates are from classical harmonic transition-state theory, with the forms in equilibrium with each other, and are poor for barriers under about 0.15 eV. All methods use r²SCAN's vibrations of all the free atoms, in which any mode under 1.0 THz counts as that, but for a saddle's unstable one. Diffusion is that of a walk on the listed hops. A hop with no prefactor of its own takes that of r²SCAN's limiting one, and a form with no vibrations of its own takes the entropy of r²SCAN's lowest. The walk's count of parallel paths can be threefold off. The temperatures stand for a working chip, an accelerated test and the hottest step in making its wiring, at zero pressure. The current's force isn't calculated here. Lengths are in Å, volumes in Å³, charges in e and moments in μB. Bader charges are rough, and are left out where the program found their basins unstable. In r²SCAN the Co adatom on (311) rests at 0 K as Si vacancy, Si adatom and Co adatom, which is 0.05 eV lower, and its barrier counts from there.", "search": {"about": "The potential tried the extra atom's hops, alone and in exchange with a neighbour. The defect could have at most two further misplaced atoms or empty sites, within about 5 Å, and no deeper than 1.6 Å. It sought no saddle over 7 eV. r²SCAN screened the likely hops by single points, and refined the lowest routes by climbing-image elastic bands.", "on the potential": {"elastic bands": 1807}, "in r²SCAN": {"single points": 52, "relaxations": 13, "elastic bands": 19}}, "effective formation energy of its lowest form, eV": {"r²SCAN": 0.48, "PBEsol": 0.59, "RPBE": 0.27, "spread": "0.32 eV, or 72% of their mean size"}, "supercell": [[9.3966, -6.233, 0.0], [9.3966, 6.233, 0.0], [0.0, 0.0]], "top layers of the clean face, in r²SCAN": {"Si": {"mean Bader charge": 0.31}, "Co": {"mean Bader charge": -0.98}}, "forms, with energies over each method's lowest": [{"form": 1, "energy, eV": {"r²SCAN": 0.0, "PBEsol": 0.0, "RPBE": 0.0}, "in r²SCAN": {"parts": [{"part": "Si vacancy", "site's depth under the top": 0.0, "neighbours": {"Co": "1 at 2.12, 2 at 2.20", "Si": "1 at 2.59, 2 at 2.62"}, "neighbours in the perfect cell": {"Co": "2 at 2.22", "Si": "1 at 2.55, 2 at 2.56"}, "neighbours' mean Bader charges": {"Co": -0.63, "Si": 0.31}}, {"part": "Si adatom", "height over the top": 0.48, "straight beneath": "Si, 4.4 down", "neighbours": {"Si": "1 at 2.35, 2 at 2.37", "Co": "1 at 2.56"}, "Bader charge": 0.02}, {"part": "Co adatom", "height over the top": -1.81, "straight beneath": "Si, 4.4 down", "neighbours": {"Si": "1 at 2.36, 2 at 2.40, 2 at 2.42, 1 at 2.44, 1 at 2.50, 1 at 2.56", "Co": "2 at 2.58, 2 at 2.60, 1 at 2.63"}, "Bader charge": -0.18}], "the parts' distances from each other": [2.29, 2.12, 2.56], "structure": {"elements, in order": "Si25Co10Si35Co16", "positions": [[1.8793, 0.5666, 6.5], [11.276, -1.1333, 7.3013], [13.1553, -2.8332, 8.1027], [11.276, -4.5331, 8.904], [0.0, 0.0, 9.7054], [5.638, 0.5666, 6.5], [15.0346, -1.1333, 7.3013], [7.5173, 3.3998, 8.1027], [5.638, 1.6999, 8.904], [3.7587, 0.0, 9.7054], [9.3966, 0.5666, 6.5], [9.3966, 5.0997, 7.3013], [11.276, 3.3998, 8.1027], [9.3966, 1.6999, 8.904], [7.5173, 0.0, 9.7054], [13.1553, 0.5666, 6.5], [3.7587, -1.1333, 7.3013], [5.638, -2.8332, 8.1027], [13.1553, 1.6999, 8.904], [11.276, 0.0, 9.7054], [16.914, 0.5666, 6.5], [7.5173, -1.1333, 7.3013], [9.3966, -2.8332, 8.1027], [7.5173, -4.5331, 8.904], [15.0346, 0.0, 9.7054], [3.7587, 1.1333, 7.702], [11.276, -2.2665, 9.3047], [7.5173, 1.1333, 7.702], [15.0346, -2.2665, 9.3047], [11.276, 1.1333, 7.702], [9.3966, 3.9665, 9.3047], [15.0346, 1.1333, 7.702], [3.7587, -2.2665, 9.3047], [9.3966, -5.0997, 7.702], [7.5173, -2.2665, 9.3047], [13.145, -1.7108, 10.511], [11.2801, -3.3929, 11.324], [3.6918, 1.1286, 12.0524], [13.1559, -0.5403, 12.9355], [11.2966, -2.2676, 13.765], [3.6162, 2.2274, 14.5582], [1.9385, 0.469, 15.1561], [7.5276, 4.5223, 10.511], [5.6381, 2.8941, 11.254], [7.5841, 1.1288, 12.0524], [16.9133, -0.5401, 12.9358], [15.0344, -2.0068, 13.6711], [7.6592, 2.2273, 14.5587], [5.6377, 2.8945, 15.6085], [11.2709, 4.5236, 10.5128], [9.3924, 2.8401, 11.3241], [11.2639, 1.1061, 12.1208], [1.9298, -0.5796, 12.8836], [9.3765, 3.9658, 13.7656], [11.2, 2.1957, 14.4462], [9.3375, 0.4694, 15.1553], [5.6379, -1.6352, 10.4352], [13.1153, 2.8061, 11.2891], [15.0346, 1.1293, 12.0889], [5.6378, -0.6539, 12.8884], [3.8066, -2.2443, 13.7062], [15.0342, 2.4507, 14.3789], [13.0749, 0.712, 15.1303], [9.4016, -1.7093, 10.5127], [7.5569, -3.4269, 11.2891], [9.4088, -5.1267, 12.1208], [9.3457, -0.5797, 12.8836], [7.4689, -2.2446, 13.7065], [9.4718, -4.036, 14.4465], [16.9941, 0.7123, 15.1305], [1.8617, 0.5588, 10.8966], [13.1933, -2.844, 12.5547], [9.4371, -6.2891, 14.1318], [5.638, 0.6204, 10.9416], [7.4794, 3.3893, 12.5552], [3.8267, 0.0329, 14.0437], [9.4142, 0.5589, 10.8967], [11.2733, 3.3897, 12.5478], [7.449, 0.033, 14.0436], [13.1482, 0.5394, 10.9191], [5.6379, -2.8485, 12.3192], [11.2354, -0.0568, 14.1317], [16.9212, 0.5394, 10.9191], [9.3992, -2.8432, 12.5476], [15.0346, 0.2423, 14.2124], [5.6379, 1.7533, 13.3166]]}}}, {"form": 2, "energy, eV": {"r²SCAN": 0.05, "PBEsol": 0.0, "RPBE": 0.16}, "in r²SCAN": {"parts": [{"part": "Co adatom", "height over the top": -0.4, "straight beneath": "Si, 4.2 down", "neighbours": {"Si": "4 at 2.25, 1 at 2.34", "Co": "1 at 2.49, 2 at 2.56"}, "moment": 0.28}]}}, {"form": 3, "energy, eV": {"r²SCAN": 0.18, "PBEsol": 0.02, "RPBE": 0.19}, "in r²SCAN": {"parts": [{"part": "Co adatom", "height over the top": -1.18, "straight beneath": "Si, 5.0 down", "neighbours": {"Si": "1 at 2.24, 2 at 2.27, 1 at 2.42, 3 at 2.77, 1 at 2.81", "Co": "2 at 2.65, 2 at 2.67"}}], "other atoms far off any site, with that distance": [["Si", 0.68]], "its vibrations' entropy over form 1's, in k": 1.8, "its share of these defects at 300 °C": 0.1}}, {"form": 4, "energy, eV": {"r²SCAN": 0.2, "PBEsol": 0.25, "RPBE": 0.23}, "in r²SCAN": {"parts": [{"part": "Si vacancy", "site's depth under the top": 0.0}, {"part": "Si adatom", "height over the top": 0.77, "straight beneath": "Si, 4.6 down", "neighbours": {"Si": "1 at 2.43, 1 at 2.49, 2 at 2.53", "Co": "1 at 2.45"}}, {"part": "Co adatom", "height over the top": -0.28, "straight beneath": "Si, 4.4 down", "neighbours": {"Si": "1 at 2.26, 1 at 2.29, 1 at 2.34, 1 at 2.37, 1 at 2.42, 1 at 2.45", "Co": "1 at 2.55, 1 at 2.63, 1 at 2.75"}, "moment": 0.75}], "dumbbell": "Si and Co share Si's site, 2.45 Å apart. Co and Si share Si's site, 2.45 Å apart.", "the parts' distances from each other": [4.47, 4.29, 2.45]}}, {"form": 5, "energy, eV": {"r²SCAN": 0.27, "PBEsol": 0.26, "RPBE": 0.27}, "in r²SCAN": {"parts": [{"part": "Si vacancy", "site's depth under the top": 0.0}, {"part": "Si adatom", "height over the top": 0.01, "straight beneath": "Si, 4.7 down", "neighbours": {"Co": "1 at 2.34, 1 at 2.39, 1 at 2.41, 1 at 2.90", "Si": "1 at 2.57, 1 at 2.59, 2 at 2.61"}}, {"part": "Co adatom", "height over the top": 0.32, "straight beneath": "Si, 4.2 down", "neighbours": {"Si": "1 at 2.16, 1 at 2.21, 1 at 2.31, 1 at 2.34, 1 at 2.37"}, "moment": 0.17}], "the parts' distances from each other": [2.16, 4.18, 2.34]}}, {"form": 6, "energy, eV": {"r²SCAN": 0.29, "PBEsol": 0.14, "RPBE": 0.19}, "in r²SCAN": {"parts": [{"part": "Co on Si's site", "site's depth under the top": 0.7}, {"part": "Si adatom", "height over the top": 0.08, "straight beneath": "Si, 4.8 down", "neighbours": {"Co": "1 at 2.30, 2 at 2.42", "Si": "1 at 2.38, 2 at 2.54, 1 at 2.60"}}], "the parts' distances from each other, from an antisite's lattice site": [2.66], "other atoms far off any site, with that distance": [["Si", 0.63], ["Si", 0.63]]}}, {"form": 7, "energy, eV": {"r²SCAN": 0.32, "PBEsol": 0.16, "RPBE": 0.34}, "in r²SCAN": {"parts": [{"part": "Co adatom", "height over the top": -1.92, "straight beneath": "Si, 4.3 down", "neighbours": {"Si": "1 at 2.30, 2 at 2.33, 1 at 2.39, 2 at 2.43, 2 at 2.51", "Co": "1 at 2.55, 4 at 2.57"}}], "other atoms far off any site, with that distance": [["Si", 0.83]]}}, {"form": 8, "energy, eV": {"r²SCAN": 0.54, "PBEsol": 0.61, "RPBE": 0.57}, "in r²SCAN": {"parts": [{"part": "Co adatom", "height over the top": 0.45, "straight beneath": "Si, 4.3 down", "neighbours": {"Si": "2 at 2.23, 2 at 2.27"}, "moment": 0.92}]}}, {"form": 9, "energy, eV": {"r²SCAN": 0.74, "PBEsol": 0.97, "RPBE": 0.85}, "in r²SCAN": {"parts": [{"part": "Co on Si's site", "site's depth under the top": 0.7, "moment": 1.45}, {"part": "Si adatom", "height over the top": 0.74, "straight beneath": "Si, 4.6 down", "neighbours": {"Co": "1 at 2.36", "Si": "2 at 2.41, 1 at 2.47"}}], "the parts' distances from each other, from an antisite's lattice site": [2.57]}}, {"form": 10, "energy, eV": {"r²SCAN": 1.0, "PBEsol": 0.73, "RPBE": 0.84}, "in r²SCAN": {"parts": [{"part": "Si vacancy", "site's depth under the top": 0.0}, {"part": "Si on Co's site", "site's depth under the top": 1.0}, {"part": "Co adatom", "height over the top": -0.44, "straight beneath": "Si, 4.2 down", "neighbours": {"Si": "1 at 2.18, 1 at 2.21, 1 at 2.31, 1 at 2.43, 2 at 2.46", "Co": "2 at 2.58"}}, {"part": "Co adatom", "height over the top": -1.87, "straight beneath": "Si, 4.3 down", "neighbours": {"Si": "2 at 2.32, 2 at 2.38, 2 at 2.47, 1 at 2.53, 1 at 2.56, 1 at 2.61", "Co": "1 at 2.55, 1 at 2.57, 1 at 2.60, 1 at 2.65"}}], "the parts' distances from each other, from an antisite's lattice site": [2.22, 4.14, 4.27, 2.28, 2.59, 3.38]}}, {"form": 11, "energy, eV": {"r²SCAN": 1.34, "PBEsol": 1.87, "RPBE": 1.58}, "in r²SCAN": {"parts": [{"part": "Co on Si's site", "site's depth under the top": 0.0, "moment": 1.86}, {"part": "Si adatom", "height over the top": 0.74, "straight beneath": "Si, 4.5 down", "neighbours": {"Co": "1 at 2.31", "Si": "1 at 2.45, 2 at 2.46"}}], "the parts' distances from each other, from an antisite's lattice site": [2.44]}}, {"form": 12, "energy, eV": {"r²SCAN": 1.4, "PBEsol": 1.59, "RPBE": 1.41}, "in r²SCAN": {"parts": [{"part": "Si vacancy", "site's depth under the top": 0.0}, {"part": "Si on Co's site", "site's depth under the top": 1.0}, {"part": "Co on Si's site", "site's depth under the top": 0.0, "moment": 1.29}, {"part": "Si adatom", "height over the top": 1.09, "straight beneath": "Si, 8.9 down", "neighbours": {"Co": "1 at 2.30, 1 at 2.32, 1 at 2.47", "Si": "1 at 2.46, 1 at 2.88"}}, {"part": "Co adatom", "height over the top": -0.42, "straight beneath": "Si, 4.2 down", "neighbours": {"Si": "1 at 2.25, 2 at 2.27, 2 at 2.32, 1 at 2.37", "Co": "1 at 2.50, 1 at 2.51, 1 at 2.58"}, "moment": 0.25}], "the parts' distances from each other, from an antisite's lattice site": [2.22, 3.76, 5.62, 4.35, 2.22, 4.09, 2.5, 2.47, 2.36, 2.32], "other atoms far off any site, with that distance": [["Si", 0.87]]}}], "hops, with energies likewise": [{"hop": 1, "from form": 1, "to form": 3, "moves": ["Si goes 2.87 Å, from off the sites to Si's site"], "saddle, eV": {"r²SCAN": 0.49, "PBEsol": 0.24, "RPBE": 0.51}, "note": "To within 0.15 Å, its saddle is also that of hop 2, and they share its rate in the diffusion."}, {"hop": 2, "from form": 3, "to form": 7, "moves": ["Si goes 1.33 Å"], "saddle, eV": {"r²SCAN": 0.49, "PBEsol": 0.24, "RPBE": 0.51}, "note": "To within 0.15 Å, its saddle is also that of hop 1, and they share its rate in the diffusion."}, {"hop": 3, "from form": 8, "to form": 5, "moves": ["Si goes 2.13 Å, from Si's site to off the sites"], "saddle, eV": {"r²SCAN": 0.66, "PBEsol": 0.7, "RPBE": 0.67}}, {"hop": 4, "from form": 8, "to form": 3, "moves": ["Co goes 1.88 Å", "Si goes 0.75 Å"], "saddle, eV": {"r²SCAN": 0.87, "PBEsol": 1.07, "RPBE": 0.95}}, {"hop": 5, "from form": 9, "to form": 6, "moves": ["Si goes 2.71 Å"], "saddle, eV": {"r²SCAN": 1.25, "PBEsol": 1.15, "RPBE": 1.17}, "r²SCAN Vineyard prefactor from form 1, THz": 1200.0}, {"hop": 6, "from form": 9, "to form": 3, "moves": ["Si goes 2.28 Å, from off the sites to Si's site", "Co goes 2.11 Å, from Si's site to off the sites", "Si goes 1.14 Å"], "saddle, eV": {"r²SCAN": 1.25, "PBEsol": 1.5, "RPBE": 1.35}, "r²SCAN Vineyard prefactor from form 1, THz": 27.0}, {"hop": 7, "from form": 10, "to form": 7, "moves": ["Co goes 2.21 Å, from off the sites to Co's site", "Si goes 1.99 Å, from Co's site to Si's site"], "saddle, eV": {"r²SCAN": 1.39, "PBEsol": 1.35, "RPBE": 1.34}}, {"hop": 8, "from form": 2, "to form": 5, "moves": ["Co goes 2.35 Å", "Si goes 2.11 Å, from Si's site to off the sites"], "saddle, eV": {"r²SCAN": 1.42, "PBEsol": 1.59, "RPBE": 1.48}, "r²SCAN Vineyard prefactor from form 1, THz": 91.0}, {"hop": 9, "from form": 1, "to form": 11, "moves": ["Co goes 2.17 Å, from off the sites to Si's site", "Si swings aside and back"], "saddle, eV": {"r²SCAN": 1.56, "PBEsol": 2.04, "RPBE": 1.77}}, {"hop": 10, "from form": 10, "to form": 12, "moves": ["Co goes 2.32 Å, from off the sites to Si's site", "Si goes 2.3 Å, from Si's site to off the sites"], "saddle, eV": {"r²SCAN": 1.72, "PBEsol": 1.85, "RPBE": 1.7}, "r²SCAN Vineyard prefactor from form 1, THz": 410.0}, {"hop": 11, "from form": 2, "to form": 12, "moves": ["Si goes 2.38 Å, from Si's site to off the sites", "Co goes 2.31 Å, from Co's site to Si's site", "Si goes 2.14 Å, from Si's site to Co's site", "Si swings aside and back"], "saddle, eV": {"r²SCAN": 1.75, "PBEsol": 1.66, "RPBE": 1.56}, "r²SCAN Vineyard prefactor from form 1, THz": 320.0}, {"hop": 12, "from form": 2, "to form": 11, "moves": ["Co goes 2.49 Å, from off the sites to Si's site", "Si goes 2.46 Å, from Si's site to off the sites"], "saddle, eV": {"r²SCAN": 1.82, "PBEsol": 2.59, "RPBE": 2.18}, "r²SCAN Vineyard prefactor from form 1, THz": 130.0}], "directions": {"along [0-11]": {"the hops in one period of r²SCAN's route, each in some orientation and sense": [6, 6, 5, 5], "limiting hop": {"r²SCAN": 6, "PBEsol": 6, "RPBE": 6}, "migration barrier, eV": {"r²SCAN": 1.25, "PBEsol": 1.5, "RPBE": 1.35, "spread": "0.25 eV, or 18% of their mean size"}, "form 1 isn't on this route, whose barrier from its own lowest form is, in eV": {"r²SCAN": 1.07, "PBEsol": 1.49, "RPBE": 1.17}, "each method's limiting saddle over the plain Co adatom on (311), eV": {"r²SCAN": 1.2, "PBEsol": 1.5, "RPBE": 1.19}, "activation energy, with its formation, eV": {"r²SCAN": 1.74, "PBEsol": 2.09, "RPBE": 1.62, "spread": "0.47 eV, or 26% of their mean size"}, "rates": {"r²SCAN unstable mode, i THz": 1.2, "r²SCAN Vineyard prefactor from form 1, in the fixed cell, THz": 27.0, "log10 of the passages over one such saddle each way, per second, over the number of defects in the lowest form": {"100 °C": {"r²SCAN": -3.5, "PBEsol": -6.8, "RPBE": -4.8, "spread": 3.3}, "300 °C": {"r²SCAN": 2.4, "PBEsol": 0.2, "RPBE": 1.5, "spread": 2.2}, "400 °C": {"r²SCAN": 4.1, "PBEsol": 2.2, "RPBE": 3.3, "spread": 1.9}}}, "log10 of the defect's own diffusion coefficient at 300 °C, in cm²/s": {"r²SCAN": -12.9, "PBEsol": -15.5, "RPBE": -13.6}, "limiting saddle, in r²SCAN": {"moving atoms": [{"element": "Si", "off the straight line": 0.4, "neighbours": {"Co": "1 at 2.29", "Si": "1 at 2.38, 1 at 2.51, 1 at 2.54"}, "Bader charge": -0.02}, {"element": "Co", "off the straight line": 0.38, "neighbours": {"Si": "3 at 2.29, 1 at 2.41", "Co": "2 at 2.56"}, "Bader charge": -0.13, "moment": 1.29}, {"element": "Si", "off the straight line": 0.04, "neighbours": {"Co": "1 at 2.20, 1 at 2.22, 1 at 2.30", "Si": "1 at 2.43, 1 at 2.52"}, "Bader charge": 0.41}], "structure": {"elements, in order": "Si25Co10Si35Co16", "positions": [[1.8793, 0.5666, 6.5], [11.276, -1.1333, 7.3013], [13.1553, -2.8332, 8.1027], [11.276, -4.5331, 8.904], [0.0, 0.0, 9.7054], [5.638, 0.5666, 6.5], [15.0346, -1.1333, 7.3013], [7.5173, 3.3998, 8.1027], [5.638, 1.6999, 8.904], [3.7587, 0.0, 9.7054], [9.3966, 0.5666, 6.5], [9.3966, 5.0997, 7.3013], [11.276, 3.3998, 8.1027], [9.3966, 1.6999, 8.904], [7.5173, 0.0, 9.7054], [13.1553, 0.5666, 6.5], [3.7587, -1.1333, 7.3013], [5.638, -2.8332, 8.1027], [13.1553, 1.6999, 8.904], [11.276, 0.0, 9.7054], [16.914, 0.5666, 6.5], [7.5173, -1.1333, 7.3013], [9.3966, -2.8332, 8.1027], [7.5173, -4.5331, 8.904], [15.0346, 0.0, 9.7054], [3.7587, 1.1333, 7.702], [11.276, -2.2665, 9.3047], [7.5173, 1.1333, 7.702], [15.0346, -2.2665, 9.3047], [11.276, 1.1333, 7.702], [9.3966, 3.9665, 9.3047], [15.0346, 1.1333, 7.702], [3.7587, -2.2665, 9.3047], [9.3966, -5.0997, 7.702], [7.5173, -2.2665, 9.3047], [13.1528, -1.7134, 10.5092], [11.2872, -3.3853, 11.3214], [3.7734, 1.1639, 12.1816], [13.1521, -0.5296, 12.8893], [11.3311, -2.2258, 13.7277], [1.7718, 0.1571, 15.3014], [7.5202, 4.5176, 10.5141], [5.6383, 2.8447, 11.3009], [7.5217, 1.1035, 12.1065], [16.8564, -0.5553, 12.8928], [14.9946, -2.0719, 13.7204], [6.9267, 2.1769, 14.3175], [5.571, 0.3844, 15.2313], [11.277, 4.5469, 10.4933], [9.3881, 2.8223, 11.3161], [11.2672, 1.131, 12.0948], [1.8651, -0.5648, 12.8698], [9.4197, 3.9682, 13.6907], [11.1935, 2.2526, 14.4258], [9.3939, 0.5915, 15.0978], [5.6388, -1.6721, 10.4552], [13.1579, 2.8273, 11.2913], [15.0328, 1.1792, 12.0825], [5.6062, -0.5373, 12.888], [3.7653, -2.1705, 13.6994], [15.0252, 2.3857, 14.41], [13.0991, 0.7472, 15.1016], [9.3992, -1.7238, 10.524], [7.5257, -3.406, 11.3118], [9.3937, -5.1344, 12.1159], [9.3768, -0.5789, 12.8922], [7.497, -2.211, 13.7286], [9.6053, -4.0874, 14.4375], [16.9411, 0.7683, 15.0663], [2.45, 2.4171, 15.5944], [1.8827, 0.5802, 10.91], [13.1747, -2.7979, 12.5027], [9.3304, -6.3169, 14.1209], [5.6357, 0.5763, 10.8948], [7.5219, 3.3997, 12.5694], [3.681, 0.0238, 14.1714], [9.3895, 0.5538, 10.901], [11.305, 3.4048, 12.4935], [7.5001, 0.013, 14.196], [13.155, 0.5656, 10.897], [5.6328, -2.7712, 12.4426], [11.2596, 0.0073, 14.1009], [16.9095, 0.5589, 10.9015], [9.3832, -2.8514, 12.5734], [15.0168, 0.1745, 14.1476], [4.558, 2.3737, 14.6899]]}}}, "across [0-11]": {"the hops in one period of r²SCAN's route, each in some orientation and sense": [11, 10, 7, 2, 4, 3, 8], "limiting hop": {"r²SCAN": 11, "PBEsol": 10, "RPBE": 10}, "migration barrier, eV": {"r²SCAN": 1.75, "PBEsol": 1.85, "RPBE": 1.7, "spread": "0.15 eV, or 9% of their mean size"}, "form 1 isn't on this route, whose barrier from its own lowest form is, in eV": {"r²SCAN": 1.7, "PBEsol": 1.85, "RPBE": 1.53}, "activation energy, with its formation, eV": {"r²SCAN": 2.23, "PBEsol": 2.44, "RPBE": 1.96, "spread": "0.47 eV, or 21% of their mean size"}, "rates": {"r²SCAN unstable mode, i THz": 1.5, "r²SCAN Vineyard prefactor from form 1, in the fixed cell, THz": 320.0, "prefactor in a method with another limiting hop or lowest form, from r²SCAN's vibrations of those, as used, THz": {"PBEsol": 410.0, "RPBE": 410.0}, "log10 of the passages over one such saddle each way, per second, over the number of defects in the lowest form": {"100 °C": {"r²SCAN": -9.1, "PBEsol": -10.4, "RPBE": -8.3, "spread": 2.1}, "300 °C": {"r²SCAN": -0.9, "PBEsol": -1.6, "RPBE": -0.3, "spread": 1.3}, "400 °C": {"r²SCAN": 1.4, "PBEsol": 0.8, "RPBE": 1.9, "spread": 1.1}}}, "log10 of the defect's own diffusion coefficient at 300 °C, in cm²/s": {"r²SCAN": -15.3, "PBEsol": -16.6, "RPBE": -14.6}, "limiting saddle, in r²SCAN": {"moving atoms": [{"element": "Si", "off the straight line": 0.51, "neighbours": {"Co": "1 at 2.21, 1 at 2.26, 1 at 2.33"}, "Bader charge": 0.43}, {"element": "Co", "off the straight line": 0.24, "neighbours": {"Si": "2 at 2.16, 2 at 2.26, 1 at 2.39", "Co": "1 at 2.46, 1 at 2.48"}, "Bader charge": -0.76}, {"element": "Si", "off the straight line": 0.39, "neighbours": {"Co": "1 at 2.16, 1 at 2.59", "Si": "1 at 2.39, 1 at 2.44"}, "Bader charge": 0.2}, {"element": "Si", "off the straight line": 0.04, "neighbours": {"Co": "2 at 2.21, 1 at 2.26", "Si": "2 at 2.51"}, "Bader charge": 0.45}], "structure": {"elements, in order": "Si25Co10Si35Co16", "positions": [[1.8793, 0.5666, 6.5], [11.276, -1.1333, 7.3013], [13.1553, -2.8332, 8.1027], [11.276, -4.5331, 8.904], [0.0, 0.0, 9.7054], [5.638, 0.5666, 6.5], [15.0346, -1.1333, 7.3013], [7.5173, 3.3998, 8.1027], [5.638, 1.6999, 8.904], [3.7587, 0.0, 9.7054], [9.3966, 0.5666, 6.5], [9.3966, 5.0997, 7.3013], [11.276, 3.3998, 8.1027], [9.3966, 1.6999, 8.904], [7.5173, 0.0, 9.7054], [13.1553, 0.5666, 6.5], [3.7587, -1.1333, 7.3013], [5.638, -2.8332, 8.1027], [13.1553, 1.6999, 8.904], [11.276, 0.0, 9.7054], [16.914, 0.5666, 6.5], [7.5173, -1.1333, 7.3013], [9.3966, -2.8332, 8.1027], [7.5173, -4.5331, 8.904], [15.0346, 0.0, 9.7054], [3.7587, 1.1333, 7.702], [11.276, -2.2665, 9.3047], [7.5173, 1.1333, 7.702], [15.0346, -2.2665, 9.3047], [11.276, 1.1333, 7.702], [9.3966, 3.9665, 9.3047], [15.0346, 1.1333, 7.702], [3.7587, -2.2665, 9.3047], [9.3966, -5.0997, 7.702], [7.5173, -2.2665, 9.3047], [13.1521, -1.7145, 10.5343], [11.2583, -3.3645, 11.3075], [3.7831, 1.1108, 12.0983], [13.2154, -0.5375, 12.9215], [11.2476, -2.0408, 13.6806], [3.0837, 2.0867, 14.2993], [2.6571, -0.4945, 16.3565], [7.5169, 4.5507, 10.4537], [5.5915, 2.8367, 11.3146], [7.4982, 1.104, 12.0932], [16.8934, -0.6219, 12.8476], [15.0793, -2.2483, 13.7427], [7.3662, 2.2619, 14.406], [5.6187, 0.3018, 15.2276], [11.2793, 4.5253, 10.4767], [9.4085, 2.8011, 11.2619], [11.2828, 1.1698, 12.085], [1.9006, -0.4644, 12.8931], [9.2949, 3.6476, 13.7471], [11.3332, 2.3064, 14.6058], [9.3543, 0.7319, 15.0703], [5.6396, -1.6945, 10.4822], [13.1219, 2.8281, 11.2942], [15.0573, 1.1367, 12.1227], [5.5829, -0.555, 12.9009], [3.7877, -2.2911, 13.7496], [15.0646, 2.2653, 14.4039], [13.2508, 0.59, 15.1481], [9.3898, -1.7009, 10.5016], [7.4922, -3.3681, 11.3083], [9.4212, -5.0645, 12.1532], [9.3765, -0.5161, 12.8913], [7.4773, -2.2537, 13.8248], [9.638, -3.7422, 14.5108], [18.336, -0.3826, 14.7325], [1.8685, 0.5648, 10.9233], [13.1289, -2.8446, 12.6347], [5.6262, 0.5697, 10.904], [7.5104, 3.3834, 12.3946], [3.6911, -0.0457, 14.3208], [9.4016, 0.5537, 10.8965], [11.244, 3.4335, 12.4875], [7.4755, 0.0011, 14.1552], [13.1684, 0.5516, 10.9199], [5.6024, -2.8035, 12.4756], [11.3133, 0.1456, 14.139], [16.9469, 0.585, 10.9328], [9.3445, -2.8025, 12.5341], [15.1304, 0.0151, 14.1565], [11.1574, -7.9572, 14.7478], [10.7971, -5.5245, 14.9087]]}}}}, "for reference, copper's adatom on (111), calculated alike": {"migration barrier, eV": {"r²SCAN": 0.05, "PBEsol": 0.05, "RPBE": 0.05}, "activation energy, with its formation, eV": {"r²SCAN": 0.94, "PBEsol": 0.99, "RPBE": 0.75}}, "doubts": ["No wider cell was run, for its cost.", "In r²SCAN the Co vacancy on (311) forms for under 0.15 eV, so in equilibrium this face wouldn't stay as it was cut.", "Some of these results are doubtful; see the notes after them."], "notes_on_the_results": {"doubts": ["The potential's search left paths untried or unsettled that might be lower.", "Its lowest form, or one on its route, disturbs atoms half a cell apart, and so feels its own image. A larger cell could change its energies by more than in our tests. ", "In a run of the vibrations the program warned that the electronic state is probably unstable, so the entropies and prefactors are less sure.", "In r²SCAN the Si adatom on (311) forms for under 0.15 eV, so in equilibrium this face wouldn't stay as it was cut."]}, "run_times": ["r²SCAN relaxation of the crystal, and its stresses in each functional, in the DFT code (3 atoms): 21 s on 16 vCPUs (AMD EPYC).", "r²SCAN relaxation of the clean face in the DFT code (17 atoms): 28 s on 16 vCPUs (Intel Xeon).", "r²SCAN relaxation (85 atoms): 41 s on 16 vCPUs (Intel Xeon 6975P-C).", "r²SCAN single point, with a search for lower electronic states, in the DFT code (85 atoms): 1,338 s on 16 vCPUs (Intel Xeon).", "PBEsol single point, with a search for lower electronic states, in the DFT code, 25 runs (85 to 86 atoms): 13 to 27 s each on one H100.", "RPBE single point, with a search for lower electronic states, in the DFT code, 25 runs (85 to 86 atoms): 14 to 27 s each on one H100.", "r²SCAN vibrations in the DFT code (85 atoms): 66 s on one H100.", "search for forms and paths on a learned potential (86 atoms): 8,355 s on 16 vCPUs (AMD EPYC).", "r²SCAN single points on proposed structures in the DFT code, 11 runs (86 atoms): 13 to 47 s each on one H100.", "r²SCAN relaxation, 13 runs (86 atoms): 15 to 38 s each on one H100.", "r²SCAN climbing-image elastic band in the DFT code, 17 runs (86 atoms): 134 to 379 s each on one H100.", "r²SCAN climbing-image elastic band in the DFT code, 2 runs (86 atoms): 6,373 to 16,223 s each on 16 vCPUs (Intel Xeon).", "r²SCAN single point, with a search for lower electronic states, in the DFT code, 24 runs (86 atoms): 24 to 73 s each on one H100.", "r²SCAN vibrations, for some of the atoms, in the DFT code, 36 runs (86 atoms): 127 to 320 s each on one H100.", "search for forms and paths on a learned potential, 2 runs (86 atoms): 4,335 to 5,476 s each on 32 vCPUs (Intel Xeon)."]}